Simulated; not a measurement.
{"formula": "GaGe2Si", "space_group": "I-42d", "property": "orbital make-up of the electronic states", "method": {"name": "r²SCAN, with Löwdin's projections of the states", "program": "our DFT code", "known_error": "In our tests on 61 crystals, our DFT code and VASP agreed within 0.05 eV on a centre and 1 point on a share nine times in ten, but another choice of orbitals often changes a share by 10 to 60% of itself, and typically moves a centre by 0.1 eV, or by 0.3 for an early metal's d and 0.7 for a metal's p."}, "notes": ["Our DFT code projects the states on free atoms' orbitals, made orthogonal by Löwdin's method, and our own script averages over energy, so counts and shares are approximate.", "A shell's centre is the mean energy of the middle 80% of its filled states, over all its element's atoms, and its marks are the means around their 10% and 90% points. Its count includes its share of the bonds, so a formally empty shell has one too.", "Energies are from the Fermi level, and states are counted down to −17 eV. A shell may have gaps between its marks, so its centre is a mean and needn't be a level. Weight in a distant band can pull a mark far out, and the centre too.", "Densities of states are of both spins, and are converged to about 5%, except beside narrow peaks and in dips. Those at the Fermi level are averaged over about 0.1 eV, so beside a steep edge they take in its tail.", "The rest of the states lies in shells that aren't named, such as most elements' outer s, or in no orbital, as between the atoms."], "structure": {"cell": {"a": 5.647, "c": 11.159}, "sites": [["Ga", "4a", 0, 0, 0], ["Ge", "8d", 0.2598, 0.25, 0.125], ["Si", "4b", 0, 0, 0.5]], "relaxed_in": "r²SCAN", "starting_structure": "a calculated one from the Alexandria database"}, "values": {"filled_shells": {"Ga 4s": {"electrons_per_atom": 1.1, "centre_eV": -6.34, "lower_mark_eV": -10.1, "upper_mark_eV": -2.8}, "Ga 4p": {"electrons_per_atom": 1.9, "centre_eV": -3.23, "lower_mark_eV": -9.6, "upper_mark_eV": -0.5}, "Ge 4s": {"electrons_per_atom": 1.3, "centre_eV": -8.5, "lower_mark_eV": -10.9, "upper_mark_eV": -3.8}, "Ge 4p": {"electrons_per_atom": 2.7, "centre_eV": -2.8, "lower_mark_eV": -7.2, "upper_mark_eV": -0.5}, "Si 3p": {"electrons_per_atom": 2.6, "centre_eV": -3.36, "lower_mark_eV": -8.9, "upper_mark_eV": -0.9}}, "states_at_the_fermi_level_per_eV_per_atom": 0.5, "mean_states_per_eV_per_atom_in_ranges_from_the_fermi_level": {"−1.5 to 0 eV": 0.53, "−0.3 to 0 eV": 0.42, "0 to 0.3 eV": 0.43, "0 to 1.5 eV": 0.17}, "shares_at_the_fermi_level_percent": {"Ge 4p": 58, "Ga 4p": 25, "Si 3p": 12, "Ge 4s": 1, "Ga 4s": 1, "the rest": 2}, "states_at_the_fermi_level_per_eV_per_atom_of_its_element": {"Ga 4s": 0.014, "Ga 4p": 0.51, "Ge 4s": 0.015, "Ge 4p": 0.59, "Si 3p": 0.24}}, "ground_state": {"method": "r²SCAN", "program": "our DFT code", "energy_above_hull_meV_per_atom": 103, "magnetic_order": "none"}, "notes_on_the_results": {"notes": ["Within 1.5 eV of the Fermi level the density of states, per eV and atom and averaged over about 0.1 eV, is highest (0.72) at −1.10 eV. Within 1.5 eV of the Fermi level it is lowest (0.000) at the upper end of that range."]}, "run_times": {"this_property": ["Our DFT code, r²SCAN single point with density of states (8 atoms, 7×7×7 k-mesh, 13×13×13 k-mesh for the density of states): 17 s on 16 vCPUs (AMD EPYC)."]}}